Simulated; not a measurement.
{"reaction": "AlF → Al + F", "what": "Loss of F from aluminium monofluoride as a radical, in the gas", "about": "Each species is calculated as one uncharged molecule in vacuum, in its lowest form found, whatever its form in a real solid, liquid or vapour. Molecules are chosen to fill series, and some have never been made.", "series": ["Loss of F from MF as a radical, in the gas", "Loss of X from AlX as a radical, in the gas", "Loss of F from AlFₙ as a radical, in the gas"], "method": {"program": "The DFT code, in Gaussian basis sets, with all electrons and scalar relativity (X2C).", "structures": "Shapes, conformers and spins were searched with the learned potential OrbMol-v2. The lowest few of each spin were then relaxed in PBE0-D3(BJ), which also gave the harmonic vibrations. That used x2c-TZVPPall on C and H, and the energies' basis on other atoms.", "energies": "Single points on those structures, each with a search for lower electronic states, in x2c-TZVPPall (quadruple zeta from K on) with added diffuse functions, and with no counterpoise correction. Open shells are unrestricted, and so is a singlet where that lowers it. Each species has the spin that is lowest in ωB97M-V, which is the main method. ωB97M(2) is a double hybrid.", "CCSD(T)": "On restricted Hartree–Fock orbitals, in x2c-TZVPPall, plus MP2's change on going to x2c-QZVPPall with added diffuse functions. Hf to Hg instead have cc-pwCVTZ-PP and cc-pwCVQZ-PP, with core potentials. The valence is correlated, with any shells just under it, and the rest is frozen. It isn't extrapolated to a complete basis.", "thermal_terms": "An ideal gas at 1 bar, of rigid rotors with PBE0-D3(BJ)'s unscaled harmonic vibrations. The entropy of modes under about 100 cm⁻¹ is damped by Grimme's formula. Only one conformer counts, so entropies and free energies of floppy molecules are rough. All the methods share these terms, and the spin–orbit shift.", "charges_and_bond_orders": "Intrinsic charges and spin populations come from the DFT code's own form of intrinsic atomic orbitals, and bond orders are Wiberg–Mayer indices in similar orbitals.", "spin_orbit_coupling": "Only degenerate radicals' first-order lowering is counted, from their PBE0 orbitals, or for a free atom from the DFT code's built-in PBE atom."}, "check_against_measurements": "This reaction counts as unchecked, as the check had too few cases like it. On 36 measured main-group bond enthalpies (nearly all to H, halogens or alkyls, and none of them to Ga or In), ωB97M-V is off by a mean of 10 kJ/mol (3.1%), and passes the marks that were set beforehand.", "check_of_the_search": "Of 139 random reactions that were searched again, with 2.5 times the effort and other random starts, 0 of 263 species and 2 of 32 saddles came out over 4 kJ/mol lower. The largest fall in a barrier was 41 kJ/mol (13%). The reaction enthalpies moved by a mean of 0.1 kJ/mol (0.04%). That leaves out 1 whose repeat hadn't ended.", "products_less_reactants": {"enthalpy_at_298_K_kJ_per_mol": {"ωB97M-V": 680.3, "PBE0-D3(BJ)": 650.6, "r²SCAN-D4": 662.4, "ωB97M(2)": 674.0, "CCSD(T)": 669.6}, "agreement": "The 5 values agree on its sign. They span 30 kJ/mol, or 4% of ωB97M-V's.", "its_parts_kJ_per_mol": {"ωB97M-V electronic energy": 683.0, "spin–orbit shift": -2.6, "PBE0-D3(BJ) zero-point energy": -4.7, "heating to 298 K": 4.5}, "PBE0-D3(BJ)_entropy_at_298_K_J_per_mol_K": 108, "ωB97M-V_Gibbs_energy_at_1_bar_kJ_per_mol": {"298 K": 648, "500 K": 626, "700 K": 603}, "D3(BJ)_dispersion's_part_of_PBE0's_value_kJ_per_mol": 1.1}, "the_broken_bond_in_PBE0-D3(BJ)": {"ligand": "F", "distances_Å": {"Al–F": 1.666}, "bond_order": 0.71, "relaxed_force_constant_N_per_m": 398, "ligand's_intrinsic_charge_e": -0.62, "ligand's_Bader_charge_e": -0.92, "electronic_energy_to_part_the_unrelaxed_fragments_kJ_per_mol": 652, "their_relaxation_afterwards_kJ_per_mol": {"the rest": 0, "the ligand": 0}}, "ceilings_on_the_rate": {"method": "A rough ceiling, as no path was searched: the equilibrium constant, times the rate at which the two products would rejoin if every collision of hard spheres 5 Å across did so, and at most kT/h. A barrier to rejoining, a change of spin or the need to line up makes the real rate lower, perhaps by powers of ten. It's the forward rate alone, in the high-pressure limit, so a small molecule at a reactor's pressure can be far slower, and a surface far faster. The rates aren't checked against measurements, and an error of 10 kJ/mol changes one 8-fold at 300 °C. The methods share their entropies, whose error can be tenfold too, and isn't in the spread.", "200 °C": {"log10_of_the_rate_per_s": {"ωB97M-V": -59.4, "PBE0-D3(BJ)": -56.1, "r²SCAN-D4": -57.4, "ωB97M(2)": -58.7, "CCSD(T)": -58.2}, "spread_across_methods_in_powers_of_ten": 3.3, "in_ωB97M-V": {"set_by": "the products' parting", "ΔH_kJ_per_mol": 682, "log10_of_the_prefactor_of_exp(−ΔH/RT)_per_s": 15.9}}, "300 °C": {"log10_of_the_rate_per_s": {"ωB97M-V": -46.2, "PBE0-D3(BJ)": -43.5, "r²SCAN-D4": -44.6, "ωB97M(2)": -45.7, "CCSD(T)": -45.3}, "spread_across_methods_in_powers_of_ten": 2.7, "in_ωB97M-V": {"set_by": "the products' parting", "ΔH_kJ_per_mol": 683, "log10_of_the_prefactor_of_exp(−ΔH/RT)_per_s": 16.0}}, "400 °C": {"log10_of_the_rate_per_s": {"ωB97M-V": -37.0, "PBE0-D3(BJ)": -34.7, "r²SCAN-D4": -35.6, "ωB97M(2)": -36.5, "CCSD(T)": -36.2}, "spread_across_methods_in_powers_of_ten": 2.3, "in_ωB97M-V": {"set_by": "the products' parting", "ΔH_kJ_per_mol": 684, "log10_of_the_prefactor_of_exp(−ΔH/RT)_per_s": 16.0}}}, "species": [{"species": "AlF", "name": "aluminium monofluoride", "formula": "AlF", "spin": "singlet", "spins_tried": ["singlet", "triplet"], "starts_relaxed": {"by the learned potential": 18, "by DFT, until clearly higher": 2}, "in_PBE0-D3(BJ)": {"bonds_to_the_centre": [{"ligand": "F", "count": 1, "distances_Å": {"Al–F": 1.666}, "bond_order": 0.71, "relaxed_force_constant_N_per_m": 398, "ligand's_intrinsic_charge_e": -0.62}], "centre's_charge_e": {"intrinsic": 0.62, "Bader": 0.92}, "dipole_moment_D": 1.47, "highest_filled_level_eV": -7.19, "orbital_gap_eV": 5.79, "zero_point_energy_kJ_per_mol": 4.7, "entropy_at_298_K_J_per_mol_K": 215, "strongest_harmonic_infrared_bands_[cm⁻¹,km/mol]": [[778, 114]], "atoms_Å": "Al 0.000 0.000 0.000; F -0.212 -1.468 0.757"}}, {"species": "Al", "name": "aluminium atom", "formula": "Al", "spin": "doublet", "⟨S²⟩_in_ωB97M-V": 0.751, "spins_tried": ["doublet", "quartet"], "in_PBE0-D3(BJ)": {"centre's_intrinsic_spin_population": 1.0, "dipole_moment_D": 0.0, "highest_filled_level_eV": -3.89, "orbital_gap_eV": 1.89, "zero_point_energy_kJ_per_mol": 0.0, "entropy_at_298_K_J_per_mol_K": 165, "atoms_Å": "Al 0.000 0.000 0.000"}}, {"species": "F", "name": "fluorine atom", "formula": "F", "smiles": "[F]", "spin": "doublet", "⟨S²⟩_in_ωB97M-V": 0.752}], "run_times": ["search over shapes, conformers and spins, with the learned potential OrbMol-v2 (2 atoms): 12 s on 4 vCPUs (Intel Xeon).", "PBE0-D3(BJ) relaxations and vibrations, in the DFT code, 3 runs (1 to 2 atoms): 4 to 16 s each on 4 vCPUs (AMD EPYC).", "single points in four functionals, with PBE0's charges and bond orders, in the DFT code, 3 runs (1 to 2 atoms): 3 to 17 s each on 4 vCPUs (AMD EPYC).", "CCSD(T) in a triple-zeta basis, and MP2 in a quadruple-zeta one, in the DFT code, 3 runs (1 to 2 atoms): 4 to 5 s each on 4 vCPUs (AMD EPYC).", "PBE0-D3(BJ) single points of the two unrelaxed fragments, in the DFT code (1 atoms): 6 s on 4 vCPUs (AMD EPYC)."]}